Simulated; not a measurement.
{"formula": "Cd2PtBr8", "space_group": "C2/m", "property": "refractive index and optical absorption", "method": {"name": "r²SCAN+rVV10 by independent particles, moved to HSE06's gap, without excitons, local fields, phonons or spin–orbit coupling", "program": "dft", "known_error": "In our tests on 54 crystals with direct gaps over 1.2 eV, it missed the refractive index measured below the gap by 3% on average, while Abbe numbers were about a quarter too high, and absorption near the edge was often only half the measured."}, "notes": ["Local fields would lower the index and the absorption most for light polarised perpendicular to its chains. If p, d or f levels of Pt form a band edge, spin–orbit coupling mixes them, which can brighten a weak or forbidden transition, though not one that parity forbids.", "The onsets share the error of HSE06's gap. In our tests on nine compounds of Pd, Pt or Ir without moments, none an oxide, fluoride or chloride, HSE06 missed the measured gap by 0.3 eV on average, either way.", "Coordinates of k are in the reciprocal axes of the conventional cell.", "The remaining notes are on the crystal's structure and ground state.", "In our tests on compounds of Rh, Ir, Pd, Pt or Au with oxygen or a halogen, the gap in r²SCAN+rVV10 was typically 30 to 50% narrower than HSE06's, which may itself be too wide.", "With spin–orbit coupling a gap in r²SCAN+rVV10 is usually too narrow, so it needn't be nearer the real one than the gap without."], "caution": "Some of these results are doubtful; see the notes after them.", "structure": {"cell": {"a": 13.954, "b": 7.064, "c": 6.764, "beta": 93.12}, "sites": [["Cd", "4i", 0.1537, 0, 0.4866], ["Pt", "2a", 0, 0, 0], ["Br", "4i", 0.1646, 0, 0.8762], ["Br", "4i", 0.3272, 0, 0.3889], ["Br", "8j", 0.054, 0.2454, 0.2449]], "relaxed_in": "r²SCAN+rVV10", "starting_structure": "a calculated one from the Alexandria database"}, "values": {"refractive_index_at_long_wavelengths": 2.33, "electronic_permittivity": 5.41, "refractive_index_at_589_nm": 2.73, "refractive_index_at_589_nm_by_polarisation": {"at 26° from a": 2.39, "along b": 2.7, "at 29° from c": 3.07}, "birefringence_at_long_wavelengths": 0.319, "birefringence_at_589_nm": 0.684, "abbe_number": null, "onset_of_direct_absorption_at_1_per_μm_eV": 2.49, "onset_above_band_gap_eV": 0.1, "onset_of_direct_absorption_at_10_per_μm_eV": 2.54, "direct_absorption_at_589_nm_per_μm": 0, "efficiency_of_an_ideal_solar_cell_0.5_μm_thick_by_direct_absorption_percent": 12.2}, "ground_state": {"method": "r²SCAN+rVV10", "program": "dft", "energy_above_hull_meV_per_atom": 65, "magnetic_order": "none"}, "notes_on_the_results": {"notes": ["Every transition is moved up by 0.68 eV, which makes the least direct gap 2.49 eV, as in HSE06. The band gap in HSE06 is 2.39 eV, and without phonons nothing is absorbed between the two.", "The transition across r²SCAN+rVV10's least direct gap, at a point near k = (0.56, 0.04, −0.17), is weak: its Kane energy 2|p|²/m is 0.45 eV, as a mean over polarisations. That is summed over the 2 transitions within about 0.03 eV of the lowest. The first transition at that point whose mean Kane energy is 1 eV or more lies 0.48 eV higher. But absorption is strong just above that gap, so the transition across the least direct gap doesn't describe the edge.", "The polarisations' onsets lie close together: their spread, from where one reaches 1 per μm to where all do, is 0.04 eV.", "Up to 9 eV, the mean ε₂, smoothed by 0.1 eV, has peaks of 11 at 2.8 eV, 2.7 at 4.1 eV and 5.3 at 5.6 eV.", "The mean index rises by 1.1574 from 656 to 486 nm, for an Abbe number of 1.5, which doesn't count, since the crystal absorbs at or near those wavelengths.", "Sunlight (AM1.5G) offers 7.6 mA/cm² above the band gap of 2.39 eV, of which a film 500 nm thick on a mirror, with no reflection at its front, absorbs 6.3 by direct transitions. With only the radiative loss of a perfect absorber with that gap, a film's efficiency would be 12.2%.", "Spin–orbit coupling, which is left out, narrows the least direct gap by 0.12 eV, and may move the onsets by as much."]}, "run_times": {"this_property": ["HSE06 single point with band energies (11 atoms, 36 k-points, bands at 6 k-points): 13 s on 16 vCPUs (AMD EPYC).", "r²SCAN+rVV10 single point with independent-particle optics (11 atoms, 48 k-points, 121 bands, k·p interpolation between the k-points): 34 s on 4 vCPUs (AMD EPYC).", "r²SCAN+rVV10 single point with independent-particle optics (11 atoms, 48 k-points, 1 k-point for the optics, 27 empty bands): 20 s on 4 vCPUs (AMD EPYC).", "Together these used 7.1 vCPU-minutes."]}}